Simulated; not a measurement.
{"formula": "LaRhO3", "space_group": "Pnma", "property": "the band gap in the modified Becke–Johnson potential, a semilocal stand-in for a hybrid", "method": {"name": "the mBJ potential, starting from the crystal as relaxed in r²SCAN", "program": "VASP 6.6.1", "run_in": "mBJ", "in_general": "Tran and Blaha's potential (2009) is made for gaps. It is self-consistent on the ground state's structure and magnetic order, without spin–orbit coupling. In our tests against measured gaps, it erred by 0.2 eV without bias for 29 common s–p semiconductors, where r²SCAN was 0.55 too low. mBJ averaged 0.7 too low for wide-gap insulators, 0.4 for empty d shells and 1.3 for copper(I). Open d shells can be far off. VASP gives the potential and its levels, and our own scripts find the band edges.", "caveats": ["The authors of mBJ fitted its two parameters to the measured band gaps of 23 solids, and this crystal may have been among them."]}, "structure": {"cell": {"a": 5.751, "b": 7.904, "c": 5.516}, "sites": [["La", "4c", 0.0616, 0.25, 0.4843], ["Rh", "4a", 0, 0, 0], ["O", "4c", 0.4759, 0.25, 0.5966], ["O", "8d", 0.2004, 0.5493, 0.6951]], "relaxed_in": "r²SCAN", "starting_structure": "a measured one from the Crystallography Open Database"}, "values": {"band_gap_in_mBJ_in_eV": 1.5, "excess_of_the_least_direct_gap_over_the_band_gap_in_mBJ_in_eV": 0}, "notes_on_the_results": {"notes": ["Band gap in mBJ, by VASP, on the structure that r²SCAN gave: 1.50 eV, direct, at Γ.", "The potential's strength c, which follows from the cell's mean of |∇ρ|/ρ, is 1.40. Becke and Johnson's own potential has c = 1.", "Band gap in r²SCAN itself, by our DFT code in the ground state: 0.84 eV, direct, at Γ."]}, "run_times": {"this_calculation": ["VASP, mBJ ground state and band-edge search (20 atoms, 72 k-points): 18 min on 16 vCPUs (AMD EPYC)."]}}